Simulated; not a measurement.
{"formula": "CaY2Pd9", "space_group": "P4/mmm", "property": "plasma frequency and Fermi velocity", "method": {"name": "r²SCAN", "program": "The DFT code and BoltzTraP2 26.3.1", "known_error": "In our tests on 28 metals, its plasma frequencies missed the measured ones by 13% in the median and were mostly too high, most of all in the magnets Fe and FeSn, at 1.7 and 2.6 times the measured."}, "notes": ["BoltzTraP2 interpolated the bands from 676 irreducible k-points. The sums over the Fermi surface are at 300 K, without spin–orbit coupling. The plasma frequency is Drude's, unscreened. All electrons are taken to have one mean free path λ, which isn't calculated. Correlations that make electrons heavier are left out."], "structure": {"cell": {"a": 4.099, "c": 12.257}, "sites": [["Ca", "1a", 0, 0, 0], ["Y", "2g", 0, 0, 0.3323], ["Pd", "1c", 0.5, 0.5, 0], ["Pd", "2e", 0, 0.5, 0.5], ["Pd", "2h", 0.5, 0.5, 0.3341], ["Pd", "4i", 0, 0.5, 0.1685]], "relaxed_in": "r²SCAN", "starting_structure": "a calculated one from the Alexandria database"}, "values": {"plasma_frequency_eV": 4.03, "rms_fermi_velocity_1e5_m_per_s": 4.3, "resistivity_times_mean_free_path_1e-16_ohm_m2": 15.7, "lowest_plasma_frequency_eV": 3.82, "highest_plasma_frequency_eV": 4.13, "resistivity_times_mean_free_path_along_best_axis_1e-16_ohm_m2": 15.0, "resistivity_times_mean_free_path_along_worst_axis_1e-16_ohm_m2": 17.5}, "ground_state": {"method": "r²SCAN", "program": "dft", "energy_above_hull_meV_per_atom": 18, "magnetic_order": "none"}, "notes_on_the_results": {"notes": ["The plasma frequency is 4.13 eV in the ab plane and 3.82 along c, with a root mean square of 4.03. On their own k-mesh, these sums have 0.58 states per eV and atom at the Fermi level.", "The resistivity times λ is 15.0 × 10⁻¹⁶ Ω m² in the ab plane and 17.5 along c, with a harmonic mean of 15.7."]}, "run_times": {"this_property": ["r²SCAN single point with band energies (12 atoms, 256 k-points, bands at 50 k-points): 44 s on 4 vCPUs (Intel Xeon).", "r²SCAN single point with band energies, 6 runs (12 atoms, 256 k-points): from 19 s (bands at 270 k-points) to 32 s (bands at 676 k-points) on 16 vCPUs, summing to 2.4 min.", "BoltzTraP2, band interpolation and Boltzmann transport, 4 runs (12 atoms, 9 bands): from 9 s (50 irreducible k-points) to 13 s (270 irreducible k-points) on 4 vCPUs (AMD EPYC), summing to 43 s.", "Together these used 44 vCPU-minutes."]}}